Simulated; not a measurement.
{"formula": "Cu2BrCl3", "space_group": "C2/m", "property": "relaxed structure and formation energy", "method": {"name": "r²SCAN+U+rVV10 (U = 3 eV on Cu)", "program": "dft", "known_error": "On oxides, oxysalts and halides of mono- and divalent Cu in our tests, each left out of the fit of its elements' energies, it missed measured formation enthalpies by 0.02 eV per atom on average. Its competing phases and elements may have used any of our builds. Put on one zero, their energies agreed within 0.13 meV per atom in nine of ten, but about one magnetic run in fifty ended in another state."}, "notes": ["The hull is built from a list of measured and predicted phases of these elements, in the same method. Most of those were relaxed by a learned potential and then loosely by DFT, which in a few left the potential's cell as it was.", "The energies of the metals with a U, and of O₂, F₂ and Cl₂, each have a shift that is fitted to measured formation enthalpies.", "A label such as Cu1 counts that element's sites, in the structure's order.", "The formation energy is relative to Cu's fitted energy, solid Br₂ and Cl₂'s fitted energy.", "Our list of phases has no other structure of this formula, so none was compared.", "In our tests on five chlorides and bromides, the gap in r²SCAN with a U was up to 1.5 eV too narrow.", "r²SCAN+U+rVV10 can choose the wrong magnetic order, or give one to a crystal that really has none."], "caution": "Some of these results are doubtful; see the notes after them.", "values": {"formation_energy_eV_per_atom": -0.671, "energy_above_hull_meV_per_atom": 8, "band_gap_eV": 0.62, "gap_is_direct": false, "least_direct_gap_eV": 1.11, "density_g_per_cm3": 3.93, "volume_Å3_per_atom": 22.04, "magnetic_order": "antiferromagnetic", "kind_of_order_is_decided_in_this_method": true, "net_moment_μB_per_formula_unit": 0.0, "dimensions_of_bonding": 1, "is_polar": false, "nearest_neighbours_Å": {"Cu–Cl": 2.28, "Cu–Br": 2.41}, "neighbours": {"Cu1": "4 Cl (2 at 2.28, 1 at 2.94 and 1 at 2.96 Å) and 2 Br at 2.41 Å", "Cu2": "5 Cl (2 at 2.29, 2 at 2.30 and 1 at 2.84 Å) and 1 Br at 3.01 Å [CuCl₅Br octahedron, uneven bonds, angles 86 to 94°]", "Br": "3 Cu (2 at 2.41 and 1 at 3.01 Å, the nearest two 88° apart)", "Cl1": "3 Cu (2 at 2.29 and 1 at 2.96 Å, the nearest two 94° apart)", "Cl2": "3 Cu (2 at 2.30 and 1 at 2.84 Å, the nearest two 94° apart)", "Cl3": "3 Cu (2 at 2.28 and 1 at 2.94 Å, the nearest two 95° apart)"}, "shortest_distances_of_other_pairs_Å": {"Cu–Cu": 3.36}, "lowest_mixture_of_other_formulas": [{"formula": "CuCl2", "space_group": "C2/m", "share_of_atoms": 0.75, "formation_energy_eV_per_atom": -0.754, "structure_is_from": "the Materials Project"}, {"formula": "CuBr2", "space_group": "C2/m", "share_of_atoms": 0.25, "formation_energy_eV_per_atom": -0.451, "structure_is_from": "the Materials Project"}], "energy_above_that_mixture_meV_per_atom": 8}, "structure": {"cell": {"a": 18.197, "b": 3.357, "c": 11.625, "beta": 131.85}, "sites": [["Cu", "4i", 0.1272, 0, 0.3723], ["Cu", "4i", 0.373, 0, 0.1191], ["Br", "4i", 0.4307, 0, 0.5559], ["Cl", "4i", 0.0712, 0, 0.9403], ["Cl", "4i", 0.182, 0, 0.8188], ["Cl", "4i", 0.3197, 0, 0.6899]], "relaxed_in": "r²SCAN+U+rVV10 (U = 3 eV on Cu)", "before_relaxation": {"source": "a calculated one from the Alexandria database", "space_group": "C2/m", "cell": {"a": 18.496, "b": 3.36, "c": 12.389, "beta": 124.6}, "sites": [["Cu", "4i", 0.1209, 0, 0.3734], ["Cu", "4i", 0.3682, 0, 0.1193], ["Br", "4i", 0.4399, 0, 0.5592], ["Cl", "4i", 0.0657, 0, 0.9203], ["Cl", "4i", 0.1939, 0, 0.8326], ["Cl", "4i", 0.3232, 0, 0.6797]]}}, "notes_on_the_results": {"notes": ["DFT reaches this structure both by itself and after a learned potential has taken the relaxation's first steps. No distortion of lower symmetry was looked for, except any that an order of spins or orbitals brings, so the crystal may be unstable against one.", "Through its 2 Br and 4 Cl, Cu1 shares edges with 6 Cu. Through its 1 Br and 5 Cl, Cu2 shares edges with 6 Cu.", "The strongest bonds, judged by their lengths, form chains, and the shortest contact between those is Cu–Cl at 2.94 Å.", "Occupations of the d shells' natural orbitals, out of 1 for each spin, with U = 3 eV on Cu: Cu1, majority 1.00 × 3, 0.99 × 2 and minority 1.00 × 3, 0.99, 0.52; Cu2, majority 1.00 × 3, 0.99 × 2 and minority 1.00 × 3, 0.99, 0.46.", "The electrons with a U may settle in several states, and this is the lowest that a search found in this cell.", "The band gap is indirect, from Γ to a point near k = (0, 0.25, 0). The least direct gap lies at the zone-boundary point k = (1, 0, 0). Here k is in the reciprocal axes of the conventional cell."]}, "run_times": {"relaxation_and_ground_state": ["The learned potential PET-MAD, first guess at the structure, which DFT may not use (12 atoms): 13 s on 4 vCPUs (AMD EPYC).", "r²SCAN+U+rVV10 single point, 13 runs (12 atoms): from 6 s (48 k-points, light settings) to 25 s (48 k-points, spin-polarised) on 4 vCPUs, summing to 2.4 min.", "r²SCAN+U+rVV10 single point, 30 runs (spin-polarised): from 8 s (12 atoms, 80 k-points, light settings) to 33 s (12 atoms, 81 k-points, light settings) on 16 vCPUs, summing to 7.3 min.", "r²SCAN+U+rVV10 search for the lowest filling of the orbitals, 3 runs (12 atoms, spin-polarised, light settings): from 16 s to 2.2 min (both of those: 24 k-points) on 4 vCPUs (AMD EPYC), summing to 3.7 min.", "r²SCAN+U+rVV10 relaxation, 6 runs (12 atoms, spin-polarised): from 12 s (48 k-points, 2 steps) to 72 s (180 k-points, 6 steps) on 16 vCPUs (Intel Xeon), summing to 3.5 min.", "r²SCAN+U+rVV10 single point with band energies, 2 runs (12 atoms, 180 k-points, spin-polarised): 31 s (bands at 140 k-points) and 32 s (bands at 27 k-points) on 16 vCPUs.", "Together these used 3.6 vCPU-hours."]}}